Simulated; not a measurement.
{"formula": "CdSiAsP", "space_group": "I2_12_12_1", "property": "vacancy", "of": {"defect": "Si vacancy", "ends_as": "As on Si's site beside a vacancy of As", "charge": 0}, "method": {"name": "r²SCAN supercell, relaxed in a fixed cell", "program": "dft", "known_error": "In 25 pure metals the vacancy's energy was 0.3 eV from the measured one on average and up to 1.1 eV off, and five vacancies other than O's in compounds with a gap were 0.2 to 1.1 eV too low; no alloy or metallic compound was checked, and of magnetic compounds only two oxides, whose O vacancies were 0.3 and 0.9 eV too high."}, "notes": ["It is in a supercell of 64 atoms that repeats every 11.7 Å.", "In the compound the chemical potential of Si is at most its element's, and wherever it is lower, the vacancy costs less by as much.", "Only the neutral defect was calculated, though in a crystal with a gap a charged one may cost less.", "The remaining notes are on the crystal's structure and ground state.", "The gap in r²SCAN is typically 20 to 30% too narrow, by our tests."], "caution": "Some of these results are doubtful; see the notes after them.", "values": {"formation_energy_with_its_atom_put_in_its_element_eV": 2.47, "element_as": "Si (space group Fd-3m)", "change_of_net_moment_muB": 0.0}, "structure": {"cell": {"a": 5.766, "b": 5.846, "c": 10.705}, "sites": [["Cd", "4c", 0, 0.25, 0.1173], ["Si", "4c", 0, 0.25, 0.6208], ["As", "4a", 0.2884, 0, 0.25], ["P", "4b", 0.25, 0.5485, 0]], "relaxed_in": "r²SCAN", "starting_structure": "a calculated one, made by putting other elements into a structure from the Materials Project or the Crystallography Open Database and relaxing it with the learned potential PET-OMat"}, "ground_state": {"method": "r²SCAN", "program": "dft", "energy_above_hull_meV_per_atom": 6, "magnetic_order": "none"}, "notes_on_the_results": {"notes": ["With no atom moved, it would take 4.65 eV in a run without spin, and perhaps far less with spin.", "Relaxing moves the nearest atoms: 2 P by 0.07 Å outwards on average; 2 As by 0.07 to 2.11 Å inwards. One As atom moves into the empty site and leaves its own, so the defect is an antisite beside a vacancy of As. The distances that shorten by 0.4 Å or more, to under 3.6 Å, are 2 As–P from 3.78 to 2.36 Å, 1 As–As from 3.81 to 2.48 Å and 1 Cd–Si from 4.11 to 2.84 Å.", "The crystal's gap in r²SCAN is 1.49 eV, and the vacancy leaves no level deep in it, and no free electrons or holes.", "A learned potential (PET-OMat) gave DFT its first guess. It also pushed the atoms around this vacancy to look for other minima, and the lowest that it reached in that way led DFT to the same energy as another starting structure. Eight further starting structures for DFT had a new bond or two between the vacancy's anions, or one anion moved into the empty site. One of the second kind gave the lowest form. Also relaxed: the same site from a starting structure with an anion in the empty site, 0.17 eV higher (its largest move is P's 2.24 Å and its shortest new contact is P–P at 2.24 Å); the same site from a starting structure with bonded anions, 0.96 eV higher (its largest move is As's 1.56 Å, its shortest new contact is As–P at 2.36 Å and its highest filled level lies about 0.4 eV above the valence band); the same site from its first guess, 1.26 eV higher (its largest move is As's 0.62 Å and its shortest new contact is As–As at 2.59 Å)."]}, "run_times": {"this_property": ["The learned potential PET-OMat, relaxations of a supercell with a vacancy (63 atoms, 1 defect position): 31 s on 16 vCPUs (Intel Xeon).", "r²SCAN relaxation in a fixed cell, 17 runs (4 k-points): from 22 s (63 atoms, 7 steps) to 1.9 min (63 atoms, 10 steps) on 16 vCPUs, summing to 17 min.", "r²SCAN single point, 34 runs (63 atoms): from 19 s (4 k-points, spin-polarised) to 2.6 min (3×3×3 k-mesh) on 16 vCPUs, summing to 26 min.", "r²SCAN single point, 3 runs: from 18 s (8 atoms, 32 k-points) to 84 s (63 atoms, 4 k-points) on 4 vCPUs (Intel Xeon), summing to 2.5 min.", "Together these used 12 vCPU-hours.", "Its runs, timed or not, include those on the perfect crystal, but not any shared ones behind its element's energy."]}}